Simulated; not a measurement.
{"material": "amorphous SiO₂/largely crystalline HfO₂ with an oxide layer of 75% Gd and 25% V", "family": "dipole layers between amorphous silica and largely crystalline hafnia", "design": {"dopant": "V", "codopant": "Gd", "share": 75}, "added_cations_1e14_per_cm2": {"Gd": 5.44, "V": 1.81}, "method": "Learned potentials made this structure. NEP89 quenched the two films, and PET-MAD relaxed them, and then, with every mass set to 25 u, melted the middle of the stack at 5000 K, held it at 3200 K for 4.5 ps, cooled it to 1400 K in 9 ps and then to 100 K, and relaxed it. r²SCAN in VASP at 420 eV (PAW, Γ point, dipole correction) then relaxed it for up to 12 steps, towards 0.12 eV/Å. Atoms tagged 0 stayed where the potentials put them, and those tagged 2 moved as one body. A threshold shift is the vacuum step of a blank, which is the same stack with a layer of HfO₂, less this stack's. The learned potential is poor for open 4f shells, so it melted Y in place of Gd, and only the DFT relaxation tells the two apart. There Gd is trivalent, with its 4f electrons held in the core, so their levels are left out of the gap. Our DFT code has no PAW file of Eu, Gd or Yb with 4f in the core, so VASP calculated these cells. The undoped ones are our DFT code's.", "check_against_measurements": "This method missed its check: for six elements, differences between mean shifts were 0.32 V off, where 0.25 was allowed and predicting no change gives 0.44. That supports a large change's direction, and not its size. The other quantities are unchecked. Measured with Gd alone, in other stacks: about −0.35 V from a cap of unknown dose, though +0.11 V without the gate's silicon overlayer (Caraveo-Frescas et al., Applied Physics Letters, 2012). No measured shift was compared for V.", "limits": "There is no silicon channel, gate metal or fixed charge, and the layer was put at the interface by hand. The potentials have no explicit long-range electrostatics. PET-MAD's energies favour large dipoles more than r²SCAN's do, so it probably exaggerates differences between layers. The slab's free faces can set its gap. The melt's height is fixed by an assumed volume for each oxide, which the added thickness mostly repeats.", "note": "This is one small glass. Its step scatters from glass to glass by 0.6 to 1.2 V, depending on the layer, so only the mean of many is a prediction. A state's shares are of its weight inside VASP's PAW spheres, and another division would give other shares.", "zero_of_the_shifts": "The blank only adds HfO₂ to HfO₂, which should shift nothing, yet its vacuum step lies 0.26 ± 0.05 V from that of the stack with no layer, for an unknown cause. So the zero of these shifts is unsure by about that much, and those from the blank were mostly more negative than the measured ones.", "threshold_shift_of_all_cells_V": {"mean": -0.349, "standard_error": 0.066, "cells": 128, "mean_from_the_stack_with_no_layer": -0.084}, "r2SCAN": {"vacuum_step_hafnia_less_silica_eV": -0.608, "slab_gap_eV": 2.306, "highest_filled_state_shares": {"O": 0.93, "Si": 0.0, "Hf": 0.07, "V": 0.0, "Gd": 0.0}, "lowest_empty_state_shares": {"O": 0.16, "Si": 0.0, "Hf": 0.05, "V": 0.77, "Gd": 0.02}, "threshold_shift_V": -0.343, "largest_force_left_eV_per_angstrom": 0.081, "dopants": {"Gd": {"effective_coordination_number": 4.82, "oxygen_bond_angstrom": 2.261, "share_of_its_oxygens_on_Si": 0.57, "share_of_its_oxygens_on_Hf": 0.61}, "V": {"effective_coordination_number": 3.74, "oxygen_bond_angstrom": 1.72, "share_of_its_oxygens_on_Si": 0.12, "share_of_its_oxygens_on_Hf": 0.62}}, "Si_O_Si_bridges": 41, "oxygens_on_one_Si": 14, "O_O_bonds": 0}, "structure_from_the_learned_potentials": {"cell_angstrom": [10.5, 10.5, 29.0], "elements": "O O O O Si O O Si O O O Si O O Si O O Si O O O O O O O O O O Si O Si O Si O O Si O Si O O O O Si O Si O O Si O O Si Si Si O O Si O O O O O Si Si O Si Si O Si Si Si O O O O O O O O O O Hf Hf Hf Hf Hf O Hf O O Hf Hf O O O O O O O O Hf O O O Hf Hf O Hf O O Hf Hf O Hf O O Hf O O O O O O Hf O O Hf Hf Hf O O Hf Hf Hf O Hf O O O O O O O O O O O O V O Gd O O O O O O Gd Gd Gd Gd V O O O Gd O", "tags": "0100001010110000100011001011011001110111011010101010100011111110001101102121212122212111221212222211221212211112222121111221121121112222111112211111111111111111111111", "positions_angstrom": [[1.927, 1.31, 7.458], [6.108, 3.35, 16.325], [3.949, 4.829, 5.687], [0.362, 1.265, 5.337], [1.901, 1.433, 5.825], [4.692, 8.739, 5.203], [7.534, 1.767, 14.842], [2.369, 4.428, 5.817], [9.108, 3.5, 10.909], [0.579, 6.617, 7.261], [3.174, 0.836, 10.501], [2.311, 3.673, 12.789], [9.398, 4.539, 7.038], [5.057, 4.369, 7.887], [8.849, 8.543, 5.882], [2.846, 0.21, 5.311], [0.679, 0.04, 11.626], [0.757, 1.27, 8.574], [10.086, 7.746, 5.161], [2.122, 8.178, 5.682], [1.116, 10.336, 9.214], [9.41, 8.712, 12.285], [7.41, 8.107, 5.25], [7.438, 3.297, 8.263], [3.178, 2.29, 12.614], [5.612, 6.641, 6.496], [4.858, 7.755, 9.173], [6.287, 5.274, 9.835], [5.364, 5.053, 6.457], [2.522, 8.738, 10.794], [4.274, 1.258, 13.154], [6.166, 9.104, 7.321], [8.04, 3.655, 6.786], [1.19, 3.913, 11.662], [0.236, 4.942, 9.382], [8.771, 8.303, 9.136], [9.86, 1.13, 7.77], [1.942, 10.188, 10.591], [5.387, 1.157, 11.922], [0.712, 2.422, 9.652], [2.357, 2.89, 5.263], [9.004, 9.778, 9.899], [6.176, 1.786, 15.708], [6.804, 4.389, 5.976], [0.109, 3.697, 10.446], [1.598, 4.3, 7.272], [3.657, 10.332, 13.499], [5.981, 8.136, 6.013], [8.772, 0.679, 12.305], [1.528, 5.65, 5.062], [4.763, 1.163, 10.354], [9.491, 1.085, 6.183], [6.084, 3.872, 9.011], [8.904, 10.156, 5.731], [3.611, 9.394, 7.509], [0.962, 7.053, 5.743], [3.402, 4.876, 12.753], [9.773, 7.359, 10.056], [7.299, 7.771, 9.569], [5.303, 6.962, 11.528], [7.992, 6.519, 11.914], [9.591, 10.085, 11.427], [3.845, 8.865, 14.2], [8.875, 8.168, 7.457], [4.966, 9.235, 8.4], [0.256, 5.11, 7.776], [3.383, 8.972, 15.79], [9.409, 7.176, 11.669], [3.306, 9.262, 5.909], [6.011, 6.914, 10.056], [5.318, 10.486, 9.387], [8.444, 2.309, 5.963], [2.549, 6.609, 23.876], [4.699, 5.886, 17.922], [2.545, 1.36, 23.879], [2.326, 2.739, 20.185], [6.047, 9.049, 23.935], [9.734, 2.555, 19.708], [4.294, 1.4, 21.925], [4.002, 0.427, 18.201], [9.547, 5.238, 22.404], [4.297, 2.653, 23.509], [0.798, 7.902, 23.506], [6.036, 4.327, 18.219], [7.796, 7.902, 23.506], [9.315, 3.206, 16.688], [9.311, 4.17, 18.611], [9.222, 9.705, 16.224], [7.796, 1.402, 21.924], [0.797, 2.652, 23.507], [0.82, 1.233, 19.772], [2.548, 9.05, 23.938], [0.061, 6.444, 12.616], [0.798, 4.123, 22.118], [0.793, 1.401, 21.923], [2.547, 3.801, 23.936], [9.546, 6.606, 23.877], [7.794, 6.652, 21.922], [5.175, 5.941, 15.266], [8.367, 4.041, 15.044], [6.045, 6.609, 23.876], [9.547, 3.798, 23.93], [2.881, 5.613, 20.047], [2.549, 10.488, 22.41], [0.98, 3.241, 16.191], [6.047, 1.36, 23.879], [6.047, 5.238, 22.406], [4.507, 3.235, 18.912], [9.279, 5.421, 20.216], [7.809, 6.786, 19.722], [4.006, 1.505, 19.866], [7.796, 9.375, 22.119], [6.047, 10.489, 22.409], [9.548, 9.046, 23.93], [6.048, 3.8, 23.933], [7.977, 1.362, 19.879], [4.295, 6.65, 21.919], [9.018, 8.03, 18.573], [4.091, 8.329, 18.364], [0.246, 7.69, 15.18], [7.752, 5.505, 18.051], [4.297, 4.123, 22.119], [4.296, 7.9, 23.506], [7.394, 3.042, 18.965], [6.383, 8.375, 17.014], [7.797, 2.653, 23.507], [5.744, 9.768, 18.302], [4.799, 7.506, 16.474], [4.297, 9.373, 22.12], [6.075, 5.499, 20.139], [2.554, 4.124, 18.756], [4.492, 6.894, 19.737], [9.548, 10.488, 22.407], [0.801, 9.374, 22.12], [2.547, 5.238, 22.406], [7.796, 4.125, 22.118], [6.249, 8.136, 19.783], [7.869, 10.482, 18.388], [5.97, 0.551, 20.116], [9.576, 0.152, 20.346], [2.494, 0.164, 20.318], [9.547, 1.356, 23.879], [0.796, 6.649, 21.922], [2.937, 7.768, 13.498], [0.692, 4.522, 18.036], [2.88, 3.976, 16.694], [1.554, 2.017, 17.912], [9.306, 9.56, 17.876], [5.397, 2.631, 9.873], [7.763, 2.68, 12.276], [5.978, 0.596, 16.69], [8.4, 6.163, 14.687], [9.39, 2.992, 13.784], [0.902, 1.27, 15.491], [4.927, 1.907, 14.532], [5.372, 8.357, 14.36], [2.182, 0.062, 16.93], [6.478, 6.526, 13.453], [9.514, 0.8, 14.53], [4.172, 4.151, 14.948], [10.148, 6.419, 14.433], [0.034, 4.969, 15.261], [0.446, 10.143, 18.231], [6.833, 4.203, 13.635], [3.046, 6.89, 11.669], [1.945, 3.566, 14.355]]}, "structure_after_r2SCAN": {"cell_angstrom": [10.5, 10.5, 29.0], "elements": "O O O O Si O O Si O O O Si O O Si O O Si O O O O O O O O O O Si O Si O Si O O Si O Si O O O O Si O Si O O Si O O Si Si Si O O Si O O O O O Si Si O Si Si O Si Si Si O O O O O O O O O O Hf Hf Hf Hf Hf O Hf O O Hf Hf O O O O O O O O Hf O O O Hf Hf O Hf O O Hf Hf O Hf O O Hf O O O O O O Hf O O Hf Hf Hf O O Hf Hf Hf O Hf O O O O O O O O O O O O V O Gd O O O O O O Gd Gd Gd Gd V O O O Gd O", "tags": "0100001010110000100011001011011001110111011010101010100011111110001101102121212122212111221212222211221212211112222121111221121121112222111112211111111111111111111111", "positions_angstrom": [[1.927, 1.31, 7.458], [6.107, 3.418, 16.304], [3.949, 4.829, 5.687], [0.362, 1.265, 5.337], [1.901, 1.433, 5.825], [4.692, 8.739, 5.203], [7.676, 1.953, 14.819], [2.369, 4.428, 5.817], [9.148, 3.501, 10.874], [0.579, 6.617, 7.261], [3.168, 0.898, 10.446], [2.383, 3.72, 12.752], [9.398, 4.539, 7.038], [5.057, 4.369, 7.887], [8.849, 8.543, 5.882], [2.846, 0.21, 5.311], [0.696, 0.01, 11.61], [0.757, 1.27, 8.574], [10.086, 7.746, 5.161], [2.122, 8.178, 5.682], [1.111, 10.33, 9.2], [9.366, 8.709, 12.224], [7.41, 8.107, 5.25], [7.438, 3.297, 8.263], [3.254, 2.347, 12.546], [5.612, 6.641, 6.496], [4.884, 7.754, 9.166], [6.306, 5.284, 9.816], [5.364, 5.053, 6.457], [2.635, 8.813, 10.73], [4.335, 1.314, 13.105], [6.166, 9.104, 7.321], [8.04, 3.655, 6.786], [1.256, 3.954, 11.625], [0.256, 4.956, 9.377], [8.794, 8.331, 9.115], [9.86, 1.13, 7.77], [1.968, 10.223, 10.563], [5.422, 1.148, 11.863], [0.743, 2.427, 9.645], [2.357, 2.89, 5.263], [9.001, 9.808, 9.868], [6.276, 1.905, 15.624], [6.804, 4.389, 5.976], [0.153, 3.71, 10.439], [1.598, 4.3, 7.272], [3.68, 10.413, 13.479], [5.981, 8.136, 6.013], [8.798, 0.71, 12.267], [1.528, 5.65, 5.062], [4.765, 1.182, 10.319], [9.491, 1.085, 6.183], [6.093, 3.882, 9.006], [8.904, 10.156, 5.731], [3.611, 9.394, 7.509], [0.962, 7.053, 5.743], [3.482, 4.92, 12.701], [9.844, 7.405, 9.988], [7.335, 7.772, 9.552], [5.368, 6.99, 11.516], [8.108, 6.436, 11.829], [9.591, 10.097, 11.4], [3.848, 8.922, 14.129], [8.875, 8.168, 7.457], [4.966, 9.235, 8.4], [0.256, 5.11, 7.776], [3.368, 9.012, 15.705], [9.481, 7.18, 11.592], [3.306, 9.262, 5.909], [6.053, 6.922, 10.043], [5.319, 10.495, 9.365], [8.444, 2.309, 5.963], [2.612, 6.948, 23.739], [4.68, 6.109, 17.889], [2.607, 1.699, 23.742], [2.404, 3.052, 20.052], [6.109, 9.388, 23.798], [9.79, 2.833, 19.559], [4.356, 1.738, 21.788], [4.145, 0.707, 18.094], [9.61, 5.577, 22.268], [4.36, 2.992, 23.372], [0.861, 8.24, 23.369], [6.105, 4.588, 18.068], [7.858, 8.241, 23.369], [9.434, 3.461, 16.602], [9.387, 4.463, 18.511], [9.332, 9.88, 16.227], [7.859, 1.741, 21.787], [0.86, 2.99, 23.37], [0.892, 1.547, 19.667], [2.61, 9.389, 23.801], [0.215, 6.55, 12.504], [0.861, 4.462, 21.981], [0.856, 1.74, 21.786], [2.61, 4.14, 23.799], [9.608, 6.945, 23.74], [7.857, 6.99, 21.785], [5.363, 6.038, 15.329], [8.548, 4.177, 14.92], [6.108, 6.947, 23.739], [9.61, 4.136, 23.793], [2.924, 5.932, 19.978], [2.612, 10.827, 22.273], [1.108, 3.386, 16.167], [6.109, 1.698, 23.742], [6.109, 5.577, 22.268], [4.601, 3.534, 18.849], [9.331, 5.712, 20.093], [7.836, 7.038, 19.619], [4.085, 1.801, 19.74], [7.859, 9.714, 21.982], [6.11, 10.827, 22.272], [9.61, 9.385, 23.793], [6.11, 4.139, 23.796], [8.031, 1.666, 19.758], [4.357, 6.988, 21.782], [9.104, 8.272, 18.572], [4.133, 8.6, 18.261], [0.39, 7.889, 15.079], [7.801, 5.768, 17.94], [4.359, 4.462, 21.982], [4.359, 8.239, 23.37], [7.458, 3.342, 18.848], [6.436, 8.517, 16.978], [7.86, 2.992, 23.37], [5.823, 9.984, 18.218], [4.861, 7.666, 16.418], [4.36, 9.712, 21.983], [6.126, 5.791, 20.028], [2.677, 4.455, 18.673], [4.542, 7.179, 19.654], [9.611, 10.827, 22.27], [0.863, 9.713, 21.983], [2.61, 5.576, 22.269], [7.859, 4.463, 21.98], [6.294, 8.41, 19.688], [7.915, 10.755, 18.296], [6.038, 0.84, 20.008], [9.622, 0.459, 20.209], [2.566, 0.483, 20.186], [9.61, 1.695, 23.742], [0.858, 6.988, 21.785], [2.976, 7.826, 13.381], [0.792, 4.726, 17.968], [2.967, 4.206, 16.615], [1.669, 2.211, 17.828], [9.387, 9.812, 17.902], [5.398, 2.648, 9.854], [7.765, 2.725, 12.25], [6.054, 0.636, 16.498], [8.57, 6.3, 14.596], [9.507, 3.098, 13.668], [0.994, 1.412, 15.475], [5.068, 2.004, 14.409], [5.38, 8.437, 14.314], [2.301, 0.163, 16.929], [6.594, 6.638, 13.435], [9.651, 0.87, 14.486], [4.293, 4.271, 14.877], [10.316, 6.576, 14.339], [0.231, 5.124, 15.142], [0.54, 10.367, 18.231], [6.925, 4.321, 13.643], [3.058, 6.894, 11.549], [2.029, 3.601, 14.311]]}, "run_times": ["melt and quench of 2 cells with the learned potential PET-MAD, 64 runs (166 atoms): 2,123 to 7,068 s each on 4 vCPUs (AMD EPYC, Intel Xeon).", "r²SCAN relaxation in VASP, 128 runs (166 atoms): 1,186 to 7,533 s each on 16 vCPUs (AMD EPYC, Intel Xeon).", "HSE06 single point in VASP, 4 runs (166 atoms): 1,596 to 2,105 s each on 16 vCPUs (AMD EPYC)."]}